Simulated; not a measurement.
{"formula": "Y12Co6Pt", "space_group": "Im-3", "property": "orbital make-up of the electronic states", "method": {"name": "r²SCAN, with Löwdin's projections of the states", "program": "our DFT code", "known_error": "In our tests on 61 crystals, our DFT code and VASP agreed within 0.05 eV on a centre and 1 point on a share nine times in ten, but another choice of orbitals often changes a share by 10 to 60% of itself, and typically moves a centre by 0.1 eV, or by 0.3 for an early metal's d and 0.7 for a metal's p."}, "notes": ["Our DFT code projects the states on free atoms' orbitals, made orthogonal by Löwdin's method, and our own script averages over energy, so counts and shares are approximate.", "A shell's centre is the mean energy of the middle 80% of its filled states, over all its element's atoms, and its marks are the means around their 10% and 90% points. Its count includes its share of the bonds, so a formally empty shell has one too.", "Energies are from the Fermi level, and states are counted down to −12 eV, or −17 for Y 4d. A shell may have gaps between its marks, so its centre is a mean and needn't be a level. Weight in a distant band can pull a mark far out, and the centre too.", "Densities of states are of both spins, and are converged to about 5%, except beside narrow peaks and in dips. Those at the Fermi level are averaged over about 0.1 eV, so beside a steep edge they take in its tail.", "The rest of the states lies in shells that aren't named, such as most elements' outer s, or in no orbital, as between the atoms. Most metals' empty p shells aren't projected on, so their neighbours' counts and shares take in part of that weight.", "The d shell of Y is wide enough to take in part of the neighbours' states, so its weight in the filled states and at the Fermi level can be too high.", "These states are calculated without spin–orbit coupling, which would split Pt 5d.", "The remaining notes are on the crystal's structure and ground state.", "r²SCAN puts the magnetic metals Cr, Fe and Co too low in energy beside many of their compounds, so one that has been made can seem unstable, most of all where that element is among its competing phases.", "r²SCAN can give a metal moments that are too large, or that the real one lacks, and can choose the wrong order."], "caution": "The crystal's structure or ground state is in some doubt; see the notes after the results.", "values": {"filled_shells": {"Y 4d": {"electrons_per_atom": 2.1, "centre_eV": -1.54, "lower_mark_eV": -3.2, "upper_mark_eV": -0.3}, "Co 3d": {"electrons_per_atom": 7.9, "centre_eV": -1.78, "lower_mark_eV": -3.0, "upper_mark_eV": -0.7}, "Pt 5d": {"electrons_per_atom": 9.1, "centre_eV": -2.8, "lower_mark_eV": -3.1, "upper_mark_eV": -2.0}}, "states_at_the_fermi_level_per_eV_per_atom": 0.83, "mean_states_per_eV_per_atom_in_ranges_from_the_fermi_level": {"−1.5 to 0 eV": 1.22, "−0.3 to 0 eV": 0.94, "0 to 0.3 eV": 0.82, "0 to 1.5 eV": 0.99}, "shares_at_the_fermi_level_percent": {"Y 4d": 57, "Co 3d": 24, "Pt 5d": 1, "the rest": 19}, "states_at_the_fermi_level_per_eV_per_atom_of_its_element": {"Y 4d": 0.75, "Co 3d": 0.63, "Pt 5d": 0.094}}, "structure": {"cell": {"a": 9.599}, "sites": [["Y", "24g", 0, 0.1905, 0.2974], ["Co", "12e", 0.1126, 0, 0.5], ["Pt", "2a", 0, 0, 0]], "relaxed_in": "r²SCAN", "starting_structure": "a calculated one from the Alexandria database"}, "ground_state": {"method": "r²SCAN", "program": "our DFT code", "energy_above_hull_meV_per_atom": 81, "magnetic_order": "ferrimagnetic", "kind_of_order_is_decided_in_this_method": false}, "notes_on_the_results": {"notes": ["Within 1.5 eV of the Fermi level the density of states, per eV and atom and averaged over about 0.1 eV, is highest (1.75) at −1.15 eV. Within 1.5 eV of the Fermi level it is lowest (0.66) at +0.55 eV.", "The remaining notes are on the crystal's structure and ground state.", "The magnetic order is undecided, since the lowest states are too close to rank with confidence."]}, "run_times": {"this_property": ["Our DFT code, r²SCAN single point with density of states (19 atoms, 6×6×6 k-mesh, 10×10×10 k-mesh for the density of states, spin-polarised): 74 s on 16 vCPUs (AMD EPYC)."]}}